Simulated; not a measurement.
{"material": "amorphous Al₀.₉Hf₀.₁O₁.₅₅ on monolayer MoTe₂", "family": "amorphous insulators on monolayer channels", "design": {"channel": "MoTe2", "host": "Al", "guest": "Hf", "share": 0.1, "nitrogen": 0}, "what": "one periodic stack of amorphous Al₀.₉Hf₀.₁O₁.₅₅ and monolayer MoTe₂, with two interfaces", "formula": "Al58Hf6Mo12H8O103Te24", "method": "A stack is periodic, with one perfect trigonal prismatic sheet of 12 formula units between the two faces of a film of the insulator. The film was melted and quenched alone by the learned potential PET-MAD, with every mass set to 25 u, and four hydrogens on each face, which extra anions balance (two H₂O in an oxide). Restraints kept it within 21 Å, the anions apart, and each hydrogen on an anion near its face. That potential, with D3's dispersion, laid the sheet on the film and set the stack's height. Then r²SCAN+rVV10 relaxed its atoms for up to about eight steps at Γ, and r²SCAN at one other k-point lined up the sheet and the film's middle by the potentials at their atoms. The insulator's edges are medians over 6 cells of the glass alone, which PET-MAD quenched and r²SCAN relaxed. They are from PBE0 with 1/ε∞ of exact exchange, in one snapshot of PET-MAD's zero-point and 300 K vibrations. The sheet is cut from the 2H crystal, as r²SCAN+rVV10 relaxes that. Its edges are the free sheet's in HSE06, each moved as spin–orbit coupling moves r²SCAN's. The code is our DFT code, but for the crystal, the spin–orbit shifts and the glass's ε∞, which are VASP's.", "check_against_measurements": {"summary": "This method failed its check, against 20 barriers for holes by photoemission on MoS₂ and WS₂ of one or more layers. A change of insulator was 1.31 eV off (root mean square), where 0.5 was allowed and predicting no change gives 1.28. The values were 1.0 eV off, and the worst, one each of TiO₂ and ZnO, 2.5 eV. Three changes of channel on silica were 0.95 eV off, against 0.57. Six conduction edges by internal photoemission were from 0.4 eV too low to 1.4 eV too high. These figures are from before hydrogen was tethered to the anions in the melt. The channel's gap, which the barrier for electrons subtracts, is unchecked, as are the density, the permittivity and the bonds.", "properties": {}}, "caveats": ["The barriers rest on the dipoles of the film's faces, which the potential and the assumed amount of hydrogen set, and the standard errors leave that out. The potential feels no long-range field, and nothing keeps a film unpolarised. So a stack's barriers are for the film's middle, between faces whose own can differ by 2 eV. An insulator that is grown on a sheet may meet it quite differently, and its screening of the sheet's gap isn't included.", "A stack has a gap if r²SCAN gives it over 0.3 eV at its one k-point. The others are averaged in, and the mean is unsound if they are the majority.", "By our own rule, a cell is partly crystallised if its cations' strongest Bragg peak is over half a perfect crystal's. Glassy ones have 0.15 to 0.4 of it, and some lie between.", "The hybrid's gaps of these glasses can miss those of real films by about 2 eV either way. Silica's is 9.9 eV against a measured 8.9 (Afanas'ev and Stesmans, 2000).", "The quick quench leaves defects in some films, such as molecules of water, or silicon with under four anions."], "this_stack": {"electron_barrier_ev": 1.418, "hole_barrier_ev": 4.315, "r2scan_gap_at_one_k_point_ev": 1.516}, "mean_of_all_stacks": {"electron_barrier_ev": 1.473, "hole_barrier_ev": 4.26, "percent_with_a_gap": 100.0}, "partly_crystallised": false, "strongest_bragg_peak_of_the_cations": 0.17, "closest_pair_across_without_hydrogen": {"atoms": "Te–O", "angstrom": 3.12}, "hydrogens_on_no_anion": 0, "oxygens_with_two_or_more_hydrogens": 0, "quench_ps": 15.0, "structure_from_learned_potential": {"lattice_angstrom": [[12.271, 0.0, 0.0], [-6.135, 10.627, 0.0], [0.0, 0.0, 25.383]], "sites_fractional": [["Mo", 0.1334, 0.6595, 0.0628], ["Te", 0.8009, 0.327, 0.9914], ["Te", 0.8004, 0.3272, 0.1319], ["Mo", 0.2997, 0.9935, 0.0622], ["Te", 0.9678, 0.6597, 0.9916], ["Te", 0.9669, 0.6605, 0.1331], ["Mo", 0.133, 0.1601, 0.0625], ["Te", 0.799, 0.8248, 0.9909], ["Te", 0.7974, 0.8234, 0.1312], ["Mo", 0.2996, 0.4938, 0.0638], ["Te", 0.9672, 0.1598, 0.9912], ["Te", 0.9662, 0.159, 0.1333], ["Mo", 0.4664, 0.8266, 0.0634], ["Te", 0.1345, 0.4935, 0.9919], ["Te", 0.1331, 0.4934, 0.1343], ["Mo", 0.4669, 0.3263, 0.063], ["Te", 0.1332, 0.9933, 0.9914], ["Te", 0.1321, 0.9926, 0.1329], ["Mo", 0.6309, 0.6582, 0.0615], ["Te", 0.3008, 0.3279, 0.9924], ["Te", 0.3, 0.326, 0.1337], ["Mo", 0.8004, 0.9929, 0.0617], ["Te", 0.4628, 0.6596, 0.9929], ["Te", 0.4676, 0.6607, 0.1342], ["Mo", 0.6338, 0.1592, 0.0619], ["Te", 0.3004, 0.8262, 0.9922], ["Te", 0.2995, 0.8277, 0.1332], ["Mo", 0.8005, 0.4944, 0.0623], ["Te", 0.467, 0.16, 0.9916], ["Te", 0.4672, 0.159, 0.133], ["Mo", 0.9663, 0.826, 0.0618], ["Te", 0.6321, 0.4909, 0.9918], ["Te", 0.6335, 0.4942, 0.133], ["Mo", 0.968, 0.3267, 0.0623], ["Te", 0.6329, 0.9914, 0.9914], ["Te", 0.6351, 0.9934, 0.1332], ["Al", 0.9202, 0.4667, 0.4442], ["O", 0.546, 0.779, 0.5512], ["O", 0.9813, 0.8297, 0.6528], ["O", 0.3528, 0.7612, 0.2434], ["O", 0.0658, 0.3149, 0.2874], ["O", 0.1485, 0.9706, 0.2784], ["Al", 0.9005, 0.9131, 0.6537], ["O", 0.2958, 0.4566, 0.4575], ["O", 0.0164, 0.0381, 0.5167], ["Al", 0.9528, 0.5813, 0.5371], ["Al", 0.0176, 0.3084, 0.7457], ["Al", 0.7308, 0.9101, 0.4347], ["O", 0.5643, 0.6086, 0.708], ["O", 0.5484, 0.5507, 0.494], ["Al", 0.7572, 0.4997, 0.7168], ["O", 0.008, 0.0644, 0.677], ["O", 0.4554, 0.7363, 0.343], ["O", 0.5931, 0.4221, 0.7109], ["Al", 0.6432, 0.8825, 0.8161], ["Al", 0.6273, 0.0123, 0.7008], ["Al", 0.7371, 0.5034, 0.3755], ["Al", 0.9218, 0.6714, 0.6282], ["O", 0.2408, 0.6314, 0.8198], ["O", 0.9677, 0.889, 0.7613], ["Al", 0.4501, 0.2916, 0.6824], ["Al", 0.4896, 0.8228, 0.495], ["O", 0.7497, 0.8104, 0.4843], ["O", 0.6233, 0.958, 0.4572], ["Al", 0.0176, 0.0507, 0.7479], ["O", 0.1712, 0.3661, 0.7975], ["Al", 0.2279, 0.2758, 0.7569], ["O", 0.5165, 0.7224, 0.4515], ["O", 0.4578, 0.9469, 0.5146], ["O", 0.8367, 0.4432, 0.5046], ["Al", 0.9132, 0.7024, 0.4223], ["Al", 0.4023, 0.7815, 0.6713], ["Al", 0.3199, 0.0532, 0.648], ["Al", 0.5026, 0.4803, 0.7535], ["Al", 0.2408, 0.8185, 0.3573], ["O", 0.8702, 0.2389, 0.353], ["Hf", 0.8978, 0.8513, 0.5254], ["O", 0.2972, 0.0626, 0.4953], ["O", 0.1141, 0.4569, 0.6157], ["Al", 0.0635, 0.2268, 0.6489], ["O", 0.0212, 0.042, 0.3267], ["O", 0.9271, 0.5335, 0.6036], ["Al", 0.4554, 0.8401, 0.2938], ["O", 0.4822, 0.1038, 0.429], ["Hf", 0.2441, 0.5818, 0.5681], ["O", 0.7182, 0.0333, 0.646], ["Hf", 0.3562, 0.6242, 0.4091], ["O", 0.5657, 0.2113, 0.5153], ["Al", 0.5789, 0.6987, 0.3416], ["O", 0.7931, 0.0187, 0.3212], ["O", 0.2905, 0.2867, 0.3336], ["O", 0.9307, 0.7534, 0.2678], ["O", 0.949, 0.166, 0.5942], ["O", 0.4924, 0.767, 0.8341], ["Al", 0.4689, 0.0783, 0.362], ["O", 0.9386, 0.132, 0.7644], ["O", 0.1017, 0.7344, 0.7834], ["O", 0.6261, 0.9055, 0.7482], ["O", 0.1038, 0.5995, 0.5294], ["Al", 0.8101, 0.7696, 0.7594], ["Al", 0.1748, 0.6914, 0.4704], ["Al", 0.4484, 0.3281, 0.3592], ["Al", 0.7135, 0.0985, 0.302], ["O", 0.1522, 0.0816, 0.4243], ["Hf", 0.0018, 0.4832, 0.6621], ["O", 0.6813, 0.7625, 0.7945], ["O", 0.7709, 0.5889, 0.658], ["O", 0.4376, 0.3162, 0.43], ["O", 0.1961, 0.8383, 0.49], ["Al", 0.1348, 0.3731, 0.4337], ["Al", 0.6154, 0.7697, 0.7165], ["O", 0.7366, 0.2052, 0.4619], ["O", 0.2996, 0.9587, 0.5969], ["O", 0.3568, 0.7005, 0.7332], ["Al", 0.5347, 0.6341, 0.8326], ["O", 0.0257, 0.66, 0.6817], ["O", 0.4043, 0.5385, 0.7875], ["Al", 0.3945, 0.0019, 0.7347], ["O", 0.8301, 0.4097, 0.7028], ["Al", 0.3191, 0.9496, 0.5315], ["O", 0.742, 0.0241, 0.8427], ["O", 0.632, 0.1405, 0.3479], ["Al", 0.1688, 0.9514, 0.453], ["Al", 0.7307, 0.2873, 0.5232], ["O", 0.7768, 0.8272, 0.6997], ["O", 0.6082, 0.9513, 0.2688], ["Al", 0.6111, 0.5524, 0.6504], ["O", 0.3923, 0.9269, 0.7918], ["Al", 0.4079, 0.4133, 0.4743], ["Al", 0.9826, 0.644, 0.3012], ["O", 0.5031, 0.5661, 0.3847], ["Hf", 0.0735, 0.814, 0.7249], ["O", 0.9496, 0.491, 0.2892], ["Al", 0.0862, 0.5924, 0.8003], ["O", 0.2219, 0.4734, 0.3693], ["Hf", 0.2023, 0.0858, 0.3482], ["O", 0.0395, 0.4374, 0.4397], ["Al", 0.7289, 0.5226, 0.8211], ["O", 0.9899, 0.8476, 0.4555], ["O", 0.5836, 0.517, 0.8141], ["Al", 0.4343, 0.2071, 0.4817], ["O", 0.773, 0.2516, 0.5815], ["O", 0.4502, 0.1467, 0.6992], ["Al", 0.0596, 0.1862, 0.5474], ["Al", 0.7724, 0.3076, 0.7573], ["O", 0.8708, 0.9361, 0.2386], ["Al", 0.343, 0.3212, 0.5898], ["O", 0.2414, 0.7126, 0.4039], ["Al", 0.2671, 0.5461, 0.7682], ["O", 0.0805, 0.2547, 0.4861], ["Al", 0.7318, 0.8989, 0.2707], ["O", 0.7457, 0.6068, 0.4289], ["O", 0.5511, 0.7943, 0.6584], ["O", 0.3199, 0.6902, 0.4926], ["O", 0.3818, 0.3021, 0.5247], ["Al", 0.5172, 0.6165, 0.5494], ["O", 0.9949, 0.6328, 0.4526], ["O", 0.1627, 0.1251, 0.776], ["O", 0.8209, 0.891, 0.5933], ["O", 0.9212, 0.708, 0.5559], ["O", 0.4633, 0.9429, 0.6884], ["O", 0.7001, 0.7921, 0.3875], ["O", 0.3973, 0.1633, 0.3407], ["O", 0.3982, 0.9244, 0.3338], ["O", 0.9699, 0.5184, 0.8466], ["Al", 0.6269, 0.6589, 0.4389], ["O", 0.2057, 0.9303, 0.3854], ["O", 0.7176, 0.3934, 0.789], ["Al", 0.0378, 0.1147, 0.4489], ["O", 0.7956, 0.4023, 0.3971], ["O", 0.3231, 0.1934, 0.6359], ["O", 0.8124, 0.6287, 0.7638], ["O", 0.4817, 0.4101, 0.6289], ["O", 0.0797, 0.2364, 0.388], ["O", 0.791, 0.5893, 0.8807], ["O", 0.6028, 0.4216, 0.3404], ["O", 0.8838, 0.0402, 0.4211], ["O", 0.3038, 0.7132, 0.6193], ["Al", 0.984, 0.9266, 0.2741], ["Al", 0.9453, 0.3489, 0.2959], ["Al", 0.6529, 0.8221, 0.6042], ["Al", 0.8074, 0.129, 0.7927], ["Al", 0.5738, 0.0745, 0.4746], ["O", 0.3624, 0.5084, 0.568], ["Al", 0.7532, 0.2418, 0.394], ["Al", 0.933, 0.1173, 0.3559], ["O", 0.5924, 0.6622, 0.8963], ["O", 0.1466, 0.3069, 0.7073], ["O", 0.8944, 0.2982, 0.7913], ["O", 0.3774, 0.3329, 0.7354], ["O", 0.9403, 0.2798, 0.6772], ["Al", 0.8273, 0.1808, 0.6222], ["O", 0.6466, 0.7395, 0.2807], ["O", 0.6952, 0.142, 0.7465], ["O", 0.0969, 0.4925, 0.7424], ["O", 0.6285, 0.6604, 0.6004], ["Al", 0.3728, 0.7792, 0.7988], ["O", 0.8921, 0.6366, 0.3574], ["O", 0.1771, 0.2619, 0.5954], ["O", 0.2425, 0.9486, 0.7045], ["Al", 0.179, 0.3393, 0.3332], ["O", 0.8046, 0.2285, 0.2585], ["O", 0.1408, 0.7539, 0.3043], ["H", 0.265, 0.7274, 0.2519], ["H", 0.783, 0.2447, 0.2237], ["H", 0.1601, 0.896, 0.2786], ["H", 0.841, 0.7133, 0.2609], ["H", 0.9286, 0.4286, 0.8479], ["H", 0.8699, 0.5916, 0.887], ["H", 0.6535, 0.6353, 0.9012], ["H", 0.1701, 0.3641, 0.8355]]}, "structure_after_r2scan": {"lattice_angstrom": [[12.271, 0.0, 0.0], [-6.135, 10.627, 0.0], [0.0, 0.0, 25.383]], "sites_fractional": [["Mo", 0.0751, 0.6252, 0.0668], ["Te", 0.7426, 0.2945, 0.9952], ["Te", 0.7411, 0.2927, 0.1343], ["Mo", 0.2417, 0.9618, 0.0658], ["Te", 0.9114, 0.6287, 0.997], ["Te", 0.9085, 0.6263, 0.1376], ["Mo", 0.0736, 0.1258, 0.0664], ["Te", 0.7437, 0.7943, 0.9959], ["Te", 0.7377, 0.7916, 0.1352], ["Mo", 0.2419, 0.4621, 0.0666], ["Te", 0.9098, 0.1277, 0.9943], ["Te", 0.908, 0.1274, 0.1369], ["Mo", 0.4092, 0.7929, 0.0659], ["Te", 0.0768, 0.4614, 0.9948], ["Te", 0.0753, 0.4594, 0.138], ["Mo", 0.4106, 0.293, 0.0659], ["Te", 0.0744, 0.9602, 0.9952], ["Te", 0.0763, 0.9612, 0.1373], ["Mo", 0.5718, 0.6241, 0.0647], ["Te", 0.2421, 0.2941, 0.9962], ["Te", 0.2429, 0.2938, 0.1366], ["Mo", 0.7424, 0.9627, 0.0653], ["Te", 0.4064, 0.6262, 0.9944], ["Te", 0.4095, 0.6273, 0.1373], ["Mo", 0.5727, 0.1242, 0.0648], ["Te", 0.2415, 0.7931, 0.9956], ["Te", 0.2421, 0.7945, 0.1363], ["Mo", 0.7415, 0.4623, 0.066], ["Te", 0.4077, 0.1263, 0.9942], ["Te", 0.4091, 0.1263, 0.1369], ["Mo", 0.9104, 0.7948, 0.0671], ["Te", 0.5749, 0.4587, 0.9944], ["Te", 0.5746, 0.461, 0.1369], ["Mo", 0.9114, 0.2942, 0.0654], ["Te", 0.5745, 0.9587, 0.9939], ["Te", 0.575, 0.9603, 0.1361], ["Al", 0.9361, 0.4735, 0.4441], ["O", 0.5597, 0.7864, 0.5505], ["O", 0.9931, 0.8379, 0.6518], ["O", 0.3634, 0.7682, 0.2437], ["O", 0.066, 0.2986, 0.292], ["O", 0.1683, 0.9774, 0.2776], ["Al", 0.912, 0.9211, 0.653], ["O", 0.3109, 0.4622, 0.4557], ["O", 0.028, 0.0456, 0.5154], ["Al", 0.965, 0.5902, 0.5363], ["Al", 0.0278, 0.3158, 0.7455], ["Al", 0.7485, 0.9216, 0.4326], ["O", 0.5745, 0.6159, 0.7064], ["O", 0.5628, 0.5587, 0.4933], ["Al", 0.7672, 0.506, 0.7168], ["O", 0.0195, 0.073, 0.6762], ["O", 0.4678, 0.7414, 0.3424], ["O", 0.6037, 0.4304, 0.7087], ["Al", 0.6521, 0.8876, 0.8158], ["Al", 0.6389, 0.0183, 0.7002], ["Al", 0.7523, 0.5102, 0.3751], ["Al", 0.9338, 0.6791, 0.6277], ["O", 0.2475, 0.6367, 0.819], ["O", 0.9797, 0.8967, 0.7605], ["Al", 0.4617, 0.2985, 0.6802], ["Al", 0.5028, 0.8287, 0.4942], ["O", 0.7638, 0.8196, 0.4829], ["O", 0.6378, 0.9643, 0.4567], ["Al", 0.0287, 0.0584, 0.7473], ["O", 0.1763, 0.3716, 0.7967], ["Al", 0.2395, 0.2861, 0.756], ["O", 0.5267, 0.7267, 0.4512], ["O", 0.4707, 0.9525, 0.5138], ["O", 0.8522, 0.4487, 0.5045], ["Al", 0.9273, 0.7097, 0.4218], ["Al", 0.4135, 0.7885, 0.671], ["Al", 0.3331, 0.0604, 0.6467], ["Al", 0.5112, 0.4864, 0.7513], ["Al", 0.2555, 0.8245, 0.3572], ["O", 0.887, 0.25, 0.3555], ["Hf", 0.9104, 0.8599, 0.5243], ["O", 0.3106, 0.0687, 0.4948], ["O", 0.1233, 0.4606, 0.615], ["Al", 0.0758, 0.2374, 0.6477], ["O", 0.041, 0.0521, 0.3238], ["O", 0.9373, 0.5408, 0.6028], ["Al", 0.4688, 0.8456, 0.293], ["O", 0.4966, 0.1101, 0.429], ["Hf", 0.2549, 0.5869, 0.5678], ["O", 0.73, 0.0381, 0.6453], ["Hf", 0.3688, 0.63, 0.4076], ["O", 0.5787, 0.2174, 0.5154], ["Al", 0.5924, 0.7052, 0.3406], ["O", 0.8136, 0.0323, 0.3172], ["O", 0.3067, 0.2921, 0.3329], ["O", 0.9502, 0.7611, 0.2679], ["O", 0.9613, 0.1747, 0.5931], ["O", 0.5001, 0.7712, 0.8314], ["Al", 0.4838, 0.0829, 0.362], ["O", 0.9488, 0.139, 0.7636], ["O", 0.1185, 0.7467, 0.7812], ["O", 0.6382, 0.9119, 0.7473], ["O", 0.1166, 0.6093, 0.5308], ["Al", 0.8217, 0.7771, 0.7598], ["Al", 0.1871, 0.6956, 0.4705], ["Al", 0.4639, 0.332, 0.358], ["Al", 0.7245, 0.1029, 0.3001], ["O", 0.1659, 0.0874, 0.4234], ["Hf", 0.011, 0.4894, 0.661], ["O", 0.6921, 0.7684, 0.7949], ["O", 0.7832, 0.5966, 0.6579], ["O", 0.4533, 0.3216, 0.429], ["O", 0.2098, 0.8441, 0.4889], ["Al", 0.15, 0.3811, 0.4333], ["Al", 0.6274, 0.7765, 0.7159], ["O", 0.7505, 0.2116, 0.4625], ["O", 0.3121, 0.9637, 0.5962], ["O", 0.3636, 0.7077, 0.7325], ["Al", 0.5376, 0.6356, 0.8316], ["O", 0.038, 0.6679, 0.6807], ["O", 0.4097, 0.5418, 0.7845], ["Al", 0.4073, 0.0106, 0.7341], ["O", 0.8404, 0.4164, 0.7019], ["Al", 0.3316, 0.9547, 0.5307], ["O", 0.7508, 0.0301, 0.8417], ["O", 0.6468, 0.1448, 0.3482], ["Al", 0.1826, 0.9579, 0.4524], ["Al", 0.7436, 0.2942, 0.5234], ["O", 0.7887, 0.8341, 0.6994], ["O", 0.6215, 0.9558, 0.2685], ["Al", 0.6232, 0.559, 0.6498], ["O", 0.4046, 0.9354, 0.7911], ["Al", 0.424, 0.4203, 0.4725], ["Al", 0.9989, 0.6502, 0.3008], ["O", 0.5182, 0.5735, 0.3841], ["Hf", 0.086, 0.8236, 0.7234], ["O", 0.9678, 0.4973, 0.2901], ["Al", 0.095, 0.6019, 0.7988], ["O", 0.2363, 0.4799, 0.3668], ["Hf", 0.2179, 0.0905, 0.3471], ["O", 0.0642, 0.4561, 0.4411], ["Al", 0.7365, 0.528, 0.8207], ["O", 0.0037, 0.8547, 0.4551], ["O", 0.591, 0.5225, 0.8115], ["Al", 0.4482, 0.2125, 0.4808], ["O", 0.7843, 0.2595, 0.5826], ["O", 0.4625, 0.1547, 0.6979], ["Al", 0.0717, 0.1936, 0.5465], ["Al", 0.7822, 0.3144, 0.7565], ["O", 0.8858, 0.9377, 0.2367], ["Al", 0.3559, 0.3289, 0.5879], ["O", 0.2552, 0.7188, 0.4041], ["Al", 0.2744, 0.5533, 0.7669], ["O", 0.0922, 0.2623, 0.4853], ["Al", 0.7486, 0.9057, 0.269], ["O", 0.7597, 0.6153, 0.4278], ["O", 0.5619, 0.8008, 0.658], ["O", 0.3319, 0.6953, 0.4932], ["O", 0.3958, 0.3091, 0.523], ["Al", 0.5295, 0.6236, 0.5485], ["O", 0.0069, 0.6393, 0.4535], ["O", 0.1743, 0.135, 0.7744], ["O", 0.8326, 0.8984, 0.5924], ["O", 0.9334, 0.7166, 0.5554], ["O", 0.4751, 0.9503, 0.6877], ["O", 0.7115, 0.8001, 0.3868], ["O", 0.4133, 0.1681, 0.3403], ["O", 0.4131, 0.9296, 0.3344], ["O", 0.9687, 0.5302, 0.8404], ["Al", 0.6409, 0.6679, 0.438], ["O", 0.2201, 0.9359, 0.3851], ["O", 0.7244, 0.3995, 0.7867], ["Al", 0.0523, 0.1239, 0.4465], ["O", 0.8095, 0.4084, 0.398], ["O", 0.3368, 0.2001, 0.6332], ["O", 0.8226, 0.6355, 0.7638], ["O", 0.495, 0.4175, 0.6265], ["O", 0.0982, 0.245, 0.3887], ["O", 0.7829, 0.5921, 0.8818], ["O", 0.6186, 0.4263, 0.3398], ["O", 0.9001, 0.0499, 0.4173], ["O", 0.3149, 0.7171, 0.6192], ["Al", 0.0042, 0.9351, 0.2708], ["Al", 0.9571, 0.3527, 0.297], ["Al", 0.6649, 0.8297, 0.6039], ["Al", 0.8181, 0.1358, 0.7924], ["Al", 0.5879, 0.0804, 0.4745], ["O", 0.3742, 0.5144, 0.567], ["Al", 0.7664, 0.2475, 0.3942], ["Al", 0.9552, 0.1344, 0.3503], ["O", 0.5728, 0.6479, 0.8974], ["O", 0.1577, 0.3173, 0.7064], ["O", 0.904, 0.3049, 0.7904], ["O", 0.3867, 0.3398, 0.7319], ["O", 0.9501, 0.2853, 0.6766], ["Al", 0.8388, 0.1866, 0.622], ["O", 0.6597, 0.7467, 0.28], ["O", 0.7056, 0.1487, 0.7454], ["O", 0.1057, 0.5005, 0.7411], ["O", 0.6402, 0.6676, 0.6], ["Al", 0.3796, 0.7857, 0.7986], ["O", 0.9084, 0.6421, 0.3575], ["O", 0.1896, 0.2691, 0.5945], ["O", 0.2553, 0.9572, 0.7033], ["Al", 0.1951, 0.3434, 0.3329], ["O", 0.8159, 0.238, 0.2596], ["O", 0.157, 0.759, 0.3042], ["H", 0.2766, 0.7412, 0.2519], ["H", 0.7904, 0.258, 0.2262], ["H", 0.1795, 0.9027, 0.2769], ["H", 0.8625, 0.7226, 0.2575], ["H", 0.9338, 0.442, 0.8475], ["H", 0.8638, 0.6078, 0.8939], ["H", 0.6333, 0.6211, 0.9043], ["H", 0.1734, 0.3681, 0.8347]]}, "definitions": "The barrier for holes is the channel's valence edge less the insulator's, and that for electrons is the insulator's conduction edge less the channel's. By our own rule, the glass's valence edge passes over one filled level for every 20 anions, which in oxides usually puts it 0.2 to 0.7 eV under the highest, and with nitrogen can put it further. Its conduction edge passes over up to as many empty levels that are spread over fewer than ten atoms.", "run_times": ["r²SCAN and HSE06 on the channel in our DFT code, 2 runs (3 to 12 atoms): 17 to 235 s each on 16 vCPUs (AMD EPYC, Intel Xeon).", "melt, quench and vibrations of the glass with PET-MAD, 6 runs (120 atoms): 1,011 to 3,952 s each on 4 vCPUs (AMD EPYC, Intel Xeon).", "r²SCAN relaxation of the glass in our DFT code, 6 runs (120 atoms): 106 to 282 s each on 16 vCPUs (AMD EPYC, Intel Xeon).", "levels of the glass in our DFT code, once with HSE06 and twice with dielectric-dependent PBE0, 6 runs (120 atoms): 231 to 403 s each on 16 vCPUs (AMD EPYC, Intel Xeon).", "melt and quench of the film with PET-MAD, 16 runs (175 atoms): 2,437 to 3,177 s each on 4 vCPUs (AMD EPYC).", "relaxation of the sheet on the film with PET-MAD and D3, 16 runs (211 atoms): 517 to 1,259 s each on 4 vCPUs (AMD EPYC).", "r²SCAN+rVV10 relaxation of the stack in our DFT code, 16 runs (211 atoms): 103 to 193 s each on 16 vCPUs (AMD EPYC, Intel Xeon)."]}